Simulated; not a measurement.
{"material": "amorphous SiO₂/largely crystalline HfO₂ with an oxide layer of 75% Li and 25% Al", "family": "dipole layers between amorphous silica and largely crystalline hafnia", "design": {"dopant": "Al", "codopant": "Li", "share": 75}, "added_cations_1e14_per_cm2": {"Al": 1.81, "Li": 5.44}, "method": "Learned potentials made this structure. NEP89 quenched the two films, and PET-MAD relaxed them, and then, with every mass set to 25 u, melted the middle of the stack at 5000 K, held it at 3200 K for 4.5 ps, cooled it to 1400 K in 9 ps and then to 100 K, and relaxed it. r²SCAN at 500 eV (PAW, Γ point, dipole correction) then relaxed it for up to 12 steps, towards 0.12 eV/Å. Atoms tagged 0 stayed where the potentials put them, and those tagged 2 moved as one body. The undoped stacks' and crystalline oxides' values were calculated beforehand in the DFT code, with the same PAW files. A threshold shift is the vacuum step of a blank, which is the same stack with a layer of HfO₂, less this stack's.", "check_against_measurements": "This method missed its check: for six elements, differences between mean shifts were 0.32 V off, where 0.25 was allowed and predicting no change gives 0.44. That supports a large change's direction, and not its size. The other quantities are unchecked. Measured with Al alone, in other stacks: +40 mV for each 10¹⁴/cm² (Suarez-Segovia et al., IEEE Electron Device Letters), and +0.12 V for 0.56 nm of its oxide (Zheng et al., IEEE Transactions on Electron Devices, 2022). No measured shift was compared for Li.", "limits": "There is no silicon channel, gate metal or fixed charge, and the layer was put at the interface by hand. The potentials have no explicit long-range electrostatics. PET-MAD's energies favour large dipoles more than r²SCAN's do, so it probably exaggerates differences between layers. The slab's free faces can set its gap. The melt's height is fixed by an assumed volume for each oxide, which the added thickness mostly repeats.", "note": "This is one small glass. Its step scatters from glass to glass by 0.6 to 1.2 V, depending on the layer, so only the mean of many is a prediction. A state's shares are as the DFT code divides it among the atoms, and another division would give other shares.", "zero_of_the_shifts": "The blank only adds HfO₂ to HfO₂, which should shift nothing, yet its vacuum step lies 0.26 ± 0.05 V from that of the stack with no layer, for an unknown cause. So the zero of these shifts is unsure by about that much, and those from the blank were mostly more negative than the measured ones.", "threshold_shift_of_all_cells_V": {"mean": -0.633, "standard_error": 0.081, "cells": 126, "mean_from_the_stack_with_no_layer": -0.372}, "r2SCAN": {"vacuum_step_hafnia_less_silica_eV": -1.477, "slab_gap_eV": 4.238, "highest_filled_state_shares": {"Si": 0.03, "O": 0.96, "Hf": 0.01, "Li": 0.0, "Al": 0.0}, "lowest_empty_state_shares": {"Si": 0.0, "O": 0.38, "Hf": 0.62, "Li": 0.0, "Al": 0.0}, "threshold_shift_V": 0.084, "largest_force_left_eV_per_angstrom": 0.086, "dopants": {"Al": {"effective_coordination_number": 3.88, "oxygen_bond_angstrom": 1.758, "share_of_its_oxygens_on_Si": 0.88, "share_of_its_oxygens_on_Hf": 0.38}, "Li": {"effective_coordination_number": 2.84, "oxygen_bond_angstrom": 1.93, "share_of_its_oxygens_on_Si": 0.5, "share_of_its_oxygens_on_Hf": 0.62}}, "Si_O_Si_bridges": 38, "oxygens_on_one_Si": 20, "O_O_bonds": 0}, "structure_from_the_learned_potentials": {"cell_angstrom": [10.5, 10.5, 28.0], "elements": "Si O O O O O O O O O Si Si O Si O O O O O Si O O Si Si Si O O Si O O O O O Si Si Si Si O O O Si O Si O O Si O Si O O O O O O O Si Si O O Si O Si Si O O Si O O O O O Si Hf Hf O Hf Hf O O O Hf O Hf O O O O O O O O O O O Hf Hf O O O O O O O O O O O Hf O O O Hf O Hf Hf O Hf O O Hf O Hf Hf O O Hf O O Hf O O Hf Hf O Hf O O O Hf O Hf O O Hf O O O Li O Li Li Li O Al Li Al O Li", "tags": "01001000000011111010000110011010001111010101011010101011001001100001111011121212221222222221112211222112122112121211121212221112211121211112122111111111111111", "positions_angstrom": [[1.001, 0.464, 6.357], [0.906, 9.007, 9.893], [0.733, 9.462, 5.73], [10.414, 1.648, 6.015], [9.59, 1.201, 15.261], [9.079, 9.995, 8.694], [3.467, 5.588, 7.569], [7.79, 6.24, 5.369], [2.524, 7.428, 5.744], [0.857, 7.606, 7.682], [3.625, 1.691, 6.82], [9.263, 5.832, 5.951], [9.551, 4.391, 14.038], [5.39, 9.812, 14.935], [9.611, 8.14, 11.722], [5.28, 4.142, 10.45], [7.061, 8.124, 12.831], [1.061, 4.887, 7.918], [10.03, 2.525, 12.407], [0.24, 6.236, 8.311], [2.949, 3.075, 7.307], [9.174, 3.035, 8.048], [0.988, 7.881, 6.079], [6.319, 5.376, 10.517], [4.719, 2.87, 11.289], [4.939, 6.402, 5.42], [7.831, 2.153, 5.991], [9.889, 2.187, 10.813], [0.177, 6.521, 9.898], [4.55, 7.909, 7.501], [8.511, 10.313, 12.782], [6.599, 3.22, 8.048], [0.977, 0.293, 7.962], [2.572, 4.368, 8.181], [0.287, 3.772, 13.178], [0.081, 10.259, 9.238], [6.804, 5.673, 16.837], [7.474, 9.145, 10.578], [10.41, 6.859, 5.359], [4.905, 0.742, 14.323], [3.802, 6.824, 6.536], [8.35, 2.44, 10.298], [9.294, 2.764, 6.425], [7.662, 4.845, 9.747], [5.089, 1.95, 6.153], [8.217, 8.908, 12.044], [2.814, 4.452, 9.74], [7.906, 3.385, 9.025], [0.552, 3.006, 10.083], [3.947, 0.714, 8.054], [5.707, 2.588, 12.546], [9.305, 6.053, 7.576], [10.326, 0.655, 10.543], [6.349, 5.993, 7.531], [6.409, 5.739, 12.071], [5.563, 2.242, 14.102], [7.565, 9.588, 9.024], [6.233, 4.165, 5.594], [6.547, 6.228, 15.336], [6.339, 5.727, 5.924], [6.504, 0.295, 8.799], [4.939, 0.367, 9.306], [0.497, 7.76, 10.949], [2.498, 0.951, 5.909], [7.126, 8.416, 8.005], [6.422, 2.822, 6.461], [9.533, 4.225, 5.699], [1.427, 3.23, 14.203], [5.777, 6.822, 9.803], [4.802, 1.6, 10.321], [4.519, 9.469, 9.945], [5.906, 7.376, 8.236], [1.831, 3.005, 18.425], [9.004, 3.36, 18.489], [1.863, 1.586, 16.883], [8.799, 7.102, 22.212], [7.008, 0.23, 17.235], [1.795, 8.356, 20.628], [3.448, 9.497, 18.887], [1.798, 0.382, 20.823], [3.548, 9.768, 21.112], [5.298, 8.356, 20.63], [5.21, 3.284, 18.546], [0.051, 5.952, 22.636], [3.548, 3.146, 22.583], [8.798, 5.63, 20.826], [0.048, 8.392, 22.585], [5.296, 3.106, 20.627], [7.044, 3.144, 22.582], [7.047, 8.395, 22.588], [3.549, 0.705, 22.636], [4.639, 3.293, 14.884], [10.295, 3.72, 16.721], [8.872, 9.674, 17.019], [3.548, 4.517, 21.112], [0.048, 9.767, 21.114], [1.111, 4.712, 12.149], [3.841, 5.877, 13.619], [0.049, 3.144, 22.581], [7.047, 0.705, 22.641], [1.798, 3.107, 20.627], [7.018, 9.585, 18.868], [0.035, 1.859, 18.654], [3.549, 5.955, 22.639], [0.209, 4.495, 18.975], [8.797, 8.357, 20.63], [5.3, 0.381, 20.822], [8.874, 3.208, 15.414], [2.461, 4.248, 16.786], [5.297, 5.631, 20.823], [1.736, 7.502, 11.898], [7.048, 9.767, 21.116], [3.519, 4.306, 19.064], [1.8, 7.102, 22.21], [1.661, 8.388, 18.494], [5.418, 4.996, 17.358], [5.736, 6.755, 13.651], [8.797, 0.38, 20.827], [1.665, 9.68, 16.954], [5.299, 1.852, 22.21], [7.402, 6.875, 17.789], [8.798, 1.853, 22.212], [5.298, 7.102, 22.212], [7.046, 5.956, 22.636], [3.468, 1.837, 18.83], [2.908, 4.392, 14.749], [10.479, 9.566, 18.98], [0.049, 0.705, 22.637], [1.799, 1.854, 22.21], [10.358, 7.209, 17.799], [2.374, 6.733, 17.773], [0.033, 0.522, 17.145], [7.047, 4.518, 21.112], [5.486, 1.587, 17.43], [0.049, 4.518, 21.111], [3.231, 3.048, 11.884], [5.002, 9.749, 16.545], [7.093, 3.94, 19.067], [3.47, 0.428, 17.443], [1.801, 5.632, 20.82], [8.761, 8.259, 18.441], [3.544, 8.396, 22.582], [8.797, 3.106, 20.628], [0.879, 5.629, 16.902], [4.838, 8.543, 14.168], [8.26, 1.802, 17.399], [7.197, 2.11, 14.55], [3.696, 5.532, 17.717], [7.029, 10.06, 15.197], [2.692, 5.939, 11.9], [2.844, 8.963, 9.394], [2.136, 7.255, 13.768], [7.919, 4.464, 16.697], [8.235, 0.553, 14.28], [5.303, 8.52, 18.774], [1.884, 3.664, 10.938], [1.495, 5.979, 15.102], [5.685, 8.5, 10.989]]}, "structure_after_r2SCAN": {"cell_angstrom": [10.5, 10.5, 28.0], "elements": "Si O O O O O O O O O Si Si O Si O O O O O Si O O Si Si Si O O Si O O O O O Si Si Si Si O O O Si O Si O O Si O Si O O O O O O O Si Si O O Si O Si Si O O Si O O O O O Si Hf Hf O Hf Hf O O O Hf O Hf O O O O O O O O O O O Hf Hf O O O O O O O O O O O Hf O O O Hf O Hf Hf O Hf O O Hf O Hf Hf O O Hf O O Hf O O Hf Hf O Hf O O O Hf O Hf O O Hf O O O Li O Li Li Li O Al Li Al O Li", "tags": "01001000000011111010000110011010001111010101011010101011001001100001111011121212221222222221112211222112122112121211121212221112211121211112122111111111111111", "positions_angstrom": [[1.001, 0.464, 6.357], [0.895, 8.992, 9.899], [0.733, 9.462, 5.73], [10.414, 1.648, 6.015], [9.574, 1.23, 15.301], [9.079, 9.995, 8.694], [3.467, 5.588, 7.569], [7.79, 6.24, 5.369], [2.524, 7.428, 5.744], [0.857, 7.606, 7.682], [3.625, 1.691, 6.82], [9.263, 5.832, 5.951], [9.545, 4.359, 14.025], [5.407, 9.818, 14.972], [9.599, 8.14, 11.74], [5.276, 4.132, 10.448], [7.034, 8.12, 12.815], [1.061, 4.887, 7.918], [10.042, 2.485, 12.403], [0.24, 6.236, 8.311], [2.949, 3.075, 7.307], [9.174, 3.035, 8.048], [0.988, 7.881, 6.079], [6.314, 5.367, 10.522], [4.728, 2.854, 11.287], [4.939, 6.402, 5.42], [7.831, 2.153, 5.991], [9.887, 2.166, 10.805], [0.144, 6.519, 9.899], [4.55, 7.909, 7.501], [8.493, 10.305, 12.818], [6.599, 3.22, 8.048], [0.977, 0.293, 7.962], [2.572, 4.368, 8.181], [0.287, 3.735, 13.177], [0.082, 10.248, 9.233], [6.82, 5.725, 16.846], [7.478, 9.157, 10.583], [10.41, 6.859, 5.359], [4.931, 0.723, 14.3], [3.802, 6.824, 6.536], [8.348, 2.423, 10.291], [9.294, 2.764, 6.425], [7.665, 4.836, 9.764], [5.089, 1.95, 6.153], [8.202, 8.914, 12.054], [2.807, 4.445, 9.742], [7.906, 3.385, 9.025], [0.552, 2.979, 10.076], [3.947, 0.714, 8.054], [5.719, 2.59, 12.548], [9.305, 6.053, 7.576], [10.327, 0.634, 10.545], [6.349, 5.993, 7.531], [6.384, 5.722, 12.082], [5.561, 2.234, 14.103], [7.565, 9.588, 9.024], [6.233, 4.165, 5.594], [6.577, 6.231, 15.322], [6.339, 5.727, 5.924], [6.504, 0.295, 8.799], [4.939, 0.358, 9.3], [0.472, 7.748, 10.953], [2.498, 0.951, 5.909], [7.126, 8.416, 8.005], [6.422, 2.822, 6.461], [9.533, 4.225, 5.699], [1.428, 3.218, 14.217], [5.782, 6.811, 9.802], [4.816, 1.584, 10.323], [4.529, 9.456, 9.941], [5.906, 7.376, 8.236], [1.843, 3.067, 18.467], [9.007, 3.424, 18.516], [1.864, 1.645, 16.942], [8.81, 7.175, 22.244], [7.024, 0.283, 17.26], [1.806, 8.43, 20.66], [3.45, 9.562, 18.922], [1.809, 0.455, 20.854], [3.558, 9.842, 21.143], [5.308, 8.43, 20.662], [5.222, 3.359, 18.576], [0.062, 6.026, 22.667], [3.558, 3.219, 22.615], [8.809, 5.703, 20.858], [0.059, 8.465, 22.616], [5.307, 3.179, 20.658], [7.054, 3.218, 22.614], [7.058, 8.468, 22.619], [3.56, 0.779, 22.668], [4.617, 3.269, 14.887], [10.295, 3.768, 16.734], [8.877, 9.714, 17.05], [3.559, 4.59, 21.143], [0.059, 9.84, 21.146], [1.118, 4.668, 12.15], [3.824, 5.881, 13.642], [0.059, 3.217, 22.612], [7.058, 0.778, 22.673], [1.809, 3.18, 20.658], [7.028, 9.655, 18.904], [0.045, 1.928, 18.703], [3.559, 6.028, 22.67], [0.223, 4.559, 18.996], [8.808, 8.43, 20.662], [5.31, 0.454, 20.854], [8.871, 3.236, 15.448], [2.467, 4.297, 16.811], [5.308, 5.704, 20.855], [1.717, 7.474, 11.893], [7.058, 9.841, 21.148], [3.53, 4.384, 19.09], [1.81, 7.175, 22.242], [1.665, 8.443, 18.514], [5.431, 5.056, 17.37], [5.728, 6.75, 13.662], [8.808, 0.454, 20.859], [1.664, 9.736, 16.994], [5.309, 1.926, 22.242], [7.405, 6.949, 17.776], [8.808, 1.926, 22.243], [5.308, 7.176, 22.244], [7.057, 6.029, 22.668], [3.485, 1.908, 18.869], [2.89, 4.398, 14.773], [10.485, 9.635, 19.009], [0.059, 0.778, 22.669], [1.81, 1.927, 22.241], [10.362, 7.264, 17.829], [2.373, 6.795, 17.779], [0.03, 0.577, 17.21], [7.057, 4.591, 21.143], [5.513, 1.645, 17.497], [0.06, 4.591, 21.142], [3.234, 3.011, 11.87], [5.006, 9.819, 16.576], [7.097, 4.006, 19.105], [3.477, 0.496, 17.488], [1.811, 5.705, 20.852], [8.764, 8.318, 18.467], [3.555, 8.469, 22.613], [8.808, 3.18, 20.66], [0.878, 5.685, 16.922], [4.856, 8.523, 14.248], [8.288, 1.846, 17.453], [7.184, 2.119, 14.581], [3.704, 5.598, 17.726], [7.043, 10.064, 15.23], [2.685, 5.917, 11.895], [2.845, 8.928, 9.449], [2.103, 7.234, 13.766], [7.929, 4.513, 16.737], [8.237, 0.569, 14.311], [5.299, 8.605, 18.806], [1.888, 3.628, 10.929], [1.468, 5.974, 15.105], [5.692, 8.482, 10.991]]}, "run_times": ["melt and quench of 2 cells with the learned potential PET-MAD, 64 runs (158 atoms): 1,994 to 8,509 s each on 4 vCPUs (AMD EPYC, Intel Xeon).", "r²SCAN relaxation, 126 runs (158 atoms): 89 to 1,089 s each on 16 vCPUs (AMD EPYC, Intel Xeon).", "HSE06 single point, 4 runs (158 atoms): 384 to 628 s each on 16 vCPUs (AMD EPYC, Intel Xeon)."]}